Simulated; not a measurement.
{"reaction": "NbF5(C2H4) → NbF5 + C2H4", "what": "Loss of C2H4 from (ethylene)pentafluoroniobium as a neutral molecule, in the gas", "ligands": {"C2H4": "ethylene"}, "about": "Each species is calculated as one uncharged molecule in vacuum, in its lowest form found, whatever its form in a real solid, liquid or vapour. Molecules are chosen to fill series, and some have never been made.", "series": ["Loss of L from NbF5L as a neutral molecule, in the gas"], "method": {"program": "The DFT code, in Gaussian basis sets, with all electrons and scalar relativity (X2C).", "structures": "Shapes, conformers and spins were searched with the learned potential OrbMol-v2. The lowest few of each spin were then relaxed in PBE0-D3(BJ), which also gave the harmonic vibrations. That used x2c-TZVPPall on C and H, and the energies' basis on other atoms.", "energies": "Single points on those structures, each with a search for lower electronic states, in x2c-TZVPPall (quadruple zeta from K on) with added diffuse functions, and with no counterpoise correction. Open shells are unrestricted, and so is a singlet where that lowers it. Each species has the spin that is lowest in ωB97M-V, which is the main method. ωB97M(2) is a double hybrid.", "CCSD(T)": "On restricted Hartree–Fock orbitals, in x2c-TZVPPall, plus MP2's change on going to x2c-QZVPPall with added diffuse functions. Hf to Hg instead have cc-pwCVTZ-PP and cc-pwCVQZ-PP, with core potentials. The valence is correlated, with any shells just under it, and the rest is frozen. It isn't extrapolated to a complete basis.", "thermal_terms": "An ideal gas at 1 bar, of rigid rotors with PBE0-D3(BJ)'s unscaled harmonic vibrations. The entropy of modes under about 100 cm⁻¹ is damped by Grimme's formula. Only one conformer counts, so entropies and free energies of floppy molecules are rough. All the methods share these terms, and the spin–orbit shift.", "charges_and_bond_orders": "Intrinsic charges and spin populations come from the DFT code's own form of intrinsic atomic orbitals, and bond orders are Wiberg–Mayer indices in similar orbitals.", "spin_orbit_coupling": "Its shift is that of self-consistent two-component PBE0, in a triple-zeta basis with spin–orbit core potentials on heavy atoms. A light degenerate radical has its first-order lowering instead, and a free F, Cl or Br atom has its hydride's shift plus that lowering (an atom's from the DFT code's built-in PBE atom)."}, "check_against_measurements": "This reaction counts as unchecked, as the check had too few cases like it. On 25 measured binding enthalpies of neutral ligands (mostly CO on transition metals, and amines and ethers on group 13), ωB97M-V is off by a mean of 13 kJ/mol (12%), and misses the marks that were set beforehand.", "check_of_the_search": "Of 139 random reactions that were searched again, with 2.5 times the effort and other random starts, 0 of 263 species and 2 of 32 saddles came out over 4 kJ/mol lower. The largest fall in a barrier was 41 kJ/mol (13%). The reaction enthalpies moved by a mean of 0.1 kJ/mol (0.04%). That leaves out 1 whose repeat hadn't ended.", "products_less_reactants": {"enthalpy_at_298_K_kJ_per_mol": {"ωB97M-V": 35.9, "PBE0-D3(BJ)": 31.4, "r²SCAN-D4": 34.9, "ωB97M(2)": 36.5, "CCSD(T)": 36.7}, "agreement": "The 5 values agree on its sign. They span 5 kJ/mol, or 15% of ωB97M-V's.", "its_parts_kJ_per_mol": {"ωB97M-V electronic energy": 42.2, "spin–orbit shift": 0.0, "PBE0-D3(BJ) zero-point energy": -6.4, "heating to 298 K": 0.2}, "PBE0-D3(BJ)_entropy_at_298_K_J_per_mol_K": 137, "ωB97M-V_Gibbs_energy_at_1_bar_kJ_per_mol": {"298 K": -5, "500 K": -33, "700 K": -60}, "D3(BJ)_dispersion's_part_of_PBE0's_value_kJ_per_mol": 11.7}, "the_broken_bond_in_PBE0-D3(BJ)": {"ligand": "C2H4", "binds": "by 2 of its 2 possible donor atoms", "distances_Å": {"Nb–C": [2.906, 2.907]}, "sum_of_those_bonds'_orders": 0.21, "ligand's_intrinsic_charge_e": 0.1, "ligand's_Bader_charge_e": 0.1, "electronic_energy_to_part_the_unrelaxed_fragments_kJ_per_mol": 60, "their_relaxation_afterwards_kJ_per_mol": {"the rest": -22, "the ligand": 0}}, "ceilings_on_the_rate": {"method": "A rough ceiling, as no path was searched: the equilibrium constant, times the rate at which the two products would rejoin if every collision of hard spheres 5 Å across did so, and at most kT/h. A barrier to rejoining, a change of spin or the need to line up makes the real rate lower, perhaps by powers of ten. It's the forward rate alone, in the high-pressure limit, so a small molecule at a reactor's pressure can be far slower, and a surface far faster. The rates aren't checked against measurements, and an error of 10 kJ/mol changes one 8-fold at 300 °C. The methods share their entropies, whose error can be tenfold too, and isn't in the spread.", "200 °C": "In every method it's at the cap that kT/h sets, 10^13.0 per s, so the energies don't limit it.", "300 °C": "In every method it's at the cap that kT/h sets, 10^13.1 per s, so the energies don't limit it.", "400 °C": "In every method it's at the cap that kT/h sets, 10^13.1 per s, so the energies don't limit it."}, "species": [{"species": "NbF5(C2H4)", "name": "(ethylene)pentafluoroniobium", "formula": "C2H4F5Nb", "spin": "singlet", "starts_relaxed": {"by the learned potential": 40, "by DFT, until clearly higher": 2}, "in_PBE0-D3(BJ)": {"bonds_to_the_centre": [{"ligand": "F", "count": 4, "distances_Å": {"Nb–F": 1.858}, "bond_order": 0.81, "relaxed_force_constant_N_per_m": 416, "ligand's_intrinsic_charge_e": -0.46}, {"ligand": "F", "count": 1, "distances_Å": {"Nb–F": 1.826}, "bond_order": 0.9, "relaxed_force_constant_N_per_m": 485, "ligand's_intrinsic_charge_e": -0.41}, {"ligand": "C2H4", "count": 1, "binds": "by 2 of its 2 possible donor atoms", "distances_Å": {"Nb–C": [2.906, 2.907]}, "sum_of_those_bonds'_orders": 0.21, "ligand's_intrinsic_charge_e": 0.1}], "angles_degrees": {"C2H4–Nb–F": [76, 83, 180], "F–Nb–F": [88, 97, 104, 152, 165]}, "centre's_charge_e": {"intrinsic": 2.17, "Bader": 3.1}, "dipole_moment_D": 2.26, "highest_filled_level_eV": -9.35, "orbital_gap_eV": 6.33, "zero_point_energy_kJ_per_mol": 170.4, "entropy_at_298_K_J_per_mol_K": 426, "strongest_harmonic_infrared_bands_[cm⁻¹,km/mol]": [[236, 59], [685, 295], [698, 318], [730, 232], [1042, 116]], "atoms_Å": "Nb 0.000 0.000 0.000; F 0.696 -0.180 -1.713; F 0.838 -1.607 0.446; F -1.700 -0.654 -0.134; F -0.395 1.778 -0.410; F 0.155 0.506 1.781; C 2.856 0.402 0.357; C 2.411 1.622 0.060; H 3.191 -0.281 -0.413; H 2.921 0.057 1.382; H 2.367 1.976 -0.963; H 2.096 2.314 0.833"}}, {"species": "NbF5", "name": "niobium pentafluoride", "formula": "F5Nb", "spin": "singlet", "starts_relaxed": {"by the learned potential": 16, "by DFT, until clearly higher": 3}, "in_PBE0-D3(BJ)": {"bonds_to_the_centre": [{"ligand": "F", "count": 2, "distances_Å": {"Nb–F": 1.863}, "bond_order": 0.81, "relaxed_force_constant_N_per_m": 434, "ligand's_intrinsic_charge_e": -0.47}, {"ligand": "F", "count": 3, "distances_Å": {"Nb–F": 1.83}, "bond_order": 0.88, "relaxed_force_constant_N_per_m": 471, "ligand's_intrinsic_charge_e": -0.42}], "angles_degrees": {"F–Nb–F": [90, 120, 180]}, "centre's_charge_e": {"intrinsic": 2.21, "Bader": 3.12}, "dipole_moment_D": 0.01, "highest_filled_level_eV": -12.27, "orbital_gap_eV": 8.92, "zero_point_energy_kJ_per_mol": 29.9, "entropy_at_298_K_J_per_mol_K": 344, "strongest_harmonic_infrared_bands_[cm⁻¹,km/mol]": [[220, 48], [253, 23], [704, 383], [741, 467]], "atoms_Å": "Nb 0.000 0.000 0.000; F -0.650 0.677 1.609; F 0.649 -0.676 -1.610; F -0.356 -1.701 0.572; F 1.631 0.759 0.338; F -1.276 0.943 -0.912"}}, {"species": "C2H4", "name": "ethylene", "formula": "C2H4", "smiles": "C=C", "spin": "singlet"}], "run_times": ["search over shapes, conformers and spins, with the learned potential OrbMol-v2, 3 runs (6 to 12 atoms): 14 to 108 s each on 4 vCPUs (AMD EPYC).", "PBE0-D3(BJ) relaxations and vibrations, in the DFT code (12 atoms): 215 s on 8 vCPUs (AMD EPYC).", "single points in four functionals, with PBE0's charges and bond orders, in the DFT code (12 atoms): 85 s on 8 vCPUs (AMD EPYC).", "PBE0-D3(BJ) relaxations and vibrations, in the DFT code, 2 runs (6 atoms): 10 to 213 s each on 4 vCPUs (AMD EPYC).", "single points in four functionals, with PBE0's charges and bond orders, in the DFT code, 2 runs (6 atoms): 17 to 39 s each on 4 vCPUs (AMD EPYC).", "PBE0 single points without and with spin–orbit coupling, in the DFT code, 3 runs (6 to 12 atoms): 3 to 15 s each on 4 vCPUs (AMD EPYC).", "CCSD(T) in a triple-zeta basis, and MP2 in a quadruple-zeta one, in the DFT code (12 atoms): 233 s on 16 vCPUs (AMD EPYC).", "CCSD(T) in a triple-zeta basis, and MP2 in a quadruple-zeta one, in the DFT code (6 atoms): 43 s on 8 vCPUs (AMD EPYC).", "CCSD(T) in a triple-zeta basis, and MP2 in a quadruple-zeta one, in the DFT code (6 atoms): 5 s on 4 vCPUs (AMD EPYC).", "PBE0-D3(BJ) single points of the two unrelaxed fragments, in the DFT code (6 atoms): 14 s on 4 vCPUs (AMD EPYC)."]}